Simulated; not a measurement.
{"formula": "BaWS4", "space_group": "P2_1/c", "property": "band gap", "method": {"name": "HSE06, without phonons or spin–orbit coupling, but for the values that name the coupling", "program": "dft", "known_error": "In our tests on 150 semiconductors to which it gave 1 to 4 eV, HSE06 missed the measured gap by 0.3 eV on average, and was up to about 1 eV too narrow in ionic ones."}, "notes": ["The change that spin–orbit coupling makes to the gap is from HSE06 made self-consistent with it.", "Coordinates of k are in the reciprocal axes of the conventional cell."], "structure": {"cell": {"a": 8.153, "b": 9.485, "c": 10.87, "beta": 126.65}, "sites": [["Ba", "4e", 0.1417, 0.1772, 0.2573], ["W", "4e", 0.3239, 0.6787, 0.2045], ["S", "4e", 0.1069, 0.6442, 0.6227], ["S", "4e", 0.2353, 0.5128, 0.2952], ["S", "4e", 0.331, 0.6058, 0.0177], ["S", "4e", 0.37, 0.2513, 0.1126]], "relaxed_in": "r²SCAN+rVV10", "starting_structure": "a calculated one from the Alexandria database"}, "values": {"band_gap_eV": 2.56, "gap_type": "direct", "valence_top_at": "zone-boundary point k = (0.5, 0, 0)", "conduction_bottom_at": "zone-boundary point k = (0.5, 0, 0)", "least_direct_gap_eV": 2.56, "band_gap_with_spin_orbit_eV": 2.55, "least_direct_gap_with_spin_orbit_eV": 2.55}, "ground_state": {"method": "r²SCAN+rVV10", "program": "dft", "energy_above_hull_meV_per_atom": 51, "band_gap_eV": 2.01, "band_gap_with_spin_orbit_eV": 2.0, "magnetic_order": "none"}, "run_times": {"this_property": ["HSE06 single point with band energies (24 atoms, 20 k-points, bands at 6 k-points): 35 s on 32 vCPUs (AMD EPYC).", "HSE06 single point with band energies (24 atoms, 6 k-points, bands at 1 k-point): 20 s on 16 vCPUs (AMD EPYC).", "HSE06+SOC single point with band energies (24 atoms, 6 k-points, bands at 1 k-point): 52 s on 32 vCPUs (AMD EPYC).", "Together these used 52 vCPU-minutes."]}}